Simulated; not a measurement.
{"material": "amorphous SiO₂/largely crystalline HfO₂ with an oxide layer of 75% Li and 25% V", "family": "dipole layers between amorphous silica and largely crystalline hafnia", "design": {"dopant": "V", "codopant": "Li", "share": 75}, "added_cations_1e14_per_cm2": {"Li": 5.44, "V": 1.81}, "method": "Learned potentials made this structure. NEP89 quenched the two films, and PET-MAD relaxed them, and then, with every mass set to 25 u, melted the middle of the stack at 5000 K, held it at 3200 K for 4.5 ps, cooled it to 1400 K in 9 ps and then to 100 K, and relaxed it. r²SCAN at 500 eV (PAW, Γ point, dipole correction) then relaxed it for up to 12 steps, towards 0.12 eV/Å. Atoms tagged 0 stayed where the potentials put them, and those tagged 2 moved as one body. The undoped stacks' and crystalline oxides' values were calculated beforehand in the DFT code, with the same PAW files. A threshold shift is the vacuum step of a blank, which is the same stack with a layer of HfO₂, less this stack's.", "check_against_measurements": "This method missed its check: for six elements, differences between mean shifts were 0.32 V off, where 0.25 was allowed and predicting no change gives 0.44. That supports a large change's direction, and not its size. The other quantities are unchecked. No measured shift was compared for Li. No measured shift was compared for V.", "limits": "There is no silicon channel, gate metal or fixed charge, and the layer was put at the interface by hand. The potentials have no explicit long-range electrostatics. PET-MAD's energies favour large dipoles more than r²SCAN's do, so it probably exaggerates differences between layers. The slab's free faces can set its gap. The melt's height is fixed by an assumed volume for each oxide, which the added thickness mostly repeats.", "note": "This is one small glass. Its step scatters from glass to glass by 0.6 to 1.2 V, depending on the layer, so only the mean of many is a prediction. A state's shares are as the DFT code divides it among the atoms, and another division would give other shares.", "zero_of_the_shifts": "The blank only adds HfO₂ to HfO₂, which should shift nothing, yet its vacuum step lies 0.26 ± 0.05 V from that of the stack with no layer, for an unknown cause. So the zero of these shifts is unsure by about that much, and those from the blank were mostly more negative than the measured ones.", "threshold_shift_of_all_cells_V": {"mean": -0.813, "standard_error": 0.087, "cells": 126, "mean_from_the_stack_with_no_layer": -0.547}, "r2SCAN": {"vacuum_step_hafnia_less_silica_eV": -2.381, "slab_gap_eV": 0.993, "highest_filled_state_shares": {"O": 0.93, "Si": 0.06, "Hf": 0.0, "Li": 0.02, "V": 0.0}, "lowest_empty_state_shares": {"O": 0.3, "Si": 0.01, "Hf": 0.03, "Li": 0.0, "V": 0.67}, "threshold_shift_V": 0.382, "largest_force_left_eV_per_angstrom": 0.086, "dopants": {"Li": {"effective_coordination_number": 2.71, "oxygen_bond_angstrom": 1.93, "share_of_its_oxygens_on_Si": 0.64, "share_of_its_oxygens_on_Hf": 0.36}, "V": {"effective_coordination_number": 3.43, "oxygen_bond_angstrom": 1.719, "share_of_its_oxygens_on_Si": 0.14, "share_of_its_oxygens_on_Hf": 0.71}}, "Si_O_Si_bridges": 43, "oxygens_on_one_Si": 10, "O_O_bonds": 0}, "HSE06_on_that_structure": {"vacuum_step_hafnia_less_silica_eV": -2.57, "slab_gap_eV": 2.168}, "structure_from_the_learned_potentials": {"cell_angstrom": [10.5, 10.5, 28.0], "elements": "O O O O Si O O Si O O O Si O O Si O O Si O O O O O O O O O O Si O Si O Si O O Si O Si O O O O Si O Si O O Si O O Si Si Si O O Si O O O O O Si Si O Si Si O Si Si Si O O O O O O O O O O O Hf Hf O Hf Hf O O O O O O O O O O O O O Hf O Hf O Hf O O O Hf O O O O Hf O O O O O Hf O Hf O Hf Hf Hf Hf Hf Hf Hf Hf O O O Hf Hf O O Hf O O O Hf O Hf O Li Li Li O Li O Li O O V Li V O O O", "tags": "1011110101001111001100110100100110001000100101010101011100000001010010011121111122212121112221212222221212111222111122121121111121221222222211121111111111111111", "positions_angstrom": [[0.712, 1.56, 10.01], [8.316, 8.392, 5.386], [3.493, 4.513, 14.124], [10.428, 9.201, 14.267], [0.397, 3.116, 10.431], [8.695, 4.401, 13.401], [6.318, 6.711, 5.207], [2.221, 4.039, 14.979], [1.421, 1.264, 5.461], [5.625, 9.939, 10.462], [6.534, 1.057, 5.886], [5.37, 5.598, 5.899], [6.04, 7.457, 10.844], [4.313, 5.736, 9.817], [6.772, 8.906, 10.938], [10.455, 3.014, 12.013], [9.181, 1.003, 5.527], [1.27, 0.757, 8.758], [9.239, 6.108, 10.053], [7.572, 3.524, 15.559], [0.269, 9.429, 5.662], [5.67, 9.144, 5.694], [0.254, 5.595, 12.2], [2.97, 7.535, 8.549], [2.613, 5.385, 7.502], [0.944, 7.435, 10.418], [7.86, 4.992, 8.063], [8.038, 2.604, 7.244], [4.495, 4.398, 12.837], [3.978, 0.631, 5.662], [2.709, 4.539, 6.118], [9.431, 3.508, 9.663], [4.56, 6.837, 11.03], [3.137, 3.019, 6.415], [5.168, 0.045, 7.959], [8.206, 8.943, 8.286], [1.649, 9.736, 9.45], [0.126, 0.5, 6.045], [1.202, 4.577, 5.526], [2.591, 0.856, 7.831], [1.583, 4.01, 10.007], [9.595, 8.329, 7.707], [6.825, 8.054, 5.968], [4.588, 5.98, 12.388], [2.78, 1.459, 6.33], [6.37, 1.842, 9.657], [8.992, 4.563, 5.724], [10.208, 6.763, 11.21], [10.44, 6.802, 5.733], [4.026, 3.419, 11.734], [10.389, 5.257, 6.206], [2.195, 8.233, 9.789], [3.793, 6.082, 8.343], [3.422, 8.081, 10.967], [9.368, 7.729, 12.156], [7.265, 4.22, 14.144], [3.939, 5.173, 5.23], [8.042, 10.459, 7.72], [7.034, 8.044, 7.597], [0.086, 0.824, 7.657], [4.993, 6.322, 7.299], [9.786, 8.22, 6.092], [7.77, 4.099, 6.714], [8.028, 8.958, 9.874], [9.235, 4.966, 8.933], [5.253, 0.726, 9.462], [6.305, 4.276, 6.055], [5.329, 0.082, 6.336], [10.284, 4.286, 12.996], [7.97, 1.132, 6.609], [10.423, 5.112, 7.841], [3.879, 1.183, 10.135], [4.51, 3.964, 19.018], [1.723, 3.89, 18.901], [5.77, 7.323, 22.739], [1.828, 7.185, 18.428], [4.652, 2.131, 17.126], [5.748, 8.145, 15.05], [2.176, 1.615, 17.901], [7.032, 8.321, 17.466], [8.532, 2.071, 20.976], [1.812, 9.068, 22.365], [4.398, 0.32, 21.266], [6.522, 5.678, 14.5], [9.646, 3.821, 21.266], [5.798, 5.486, 18.607], [5.81, 5.566, 20.783], [8.233, 7.317, 15.273], [2.291, 10.186, 14.714], [7.026, 3.634, 18.513], [8.211, 7.317, 22.791], [2.96, 0.319, 22.79], [3.283, 5.57, 20.977], [0.755, 4.131, 14.3], [0.519, 7.321, 22.737], [10.123, 8.842, 16.896], [5.77, 3.819, 22.74], [0.562, 9.067, 20.78], [2.96, 3.819, 22.793], [1.811, 5.569, 22.365], [8.211, 0.318, 22.789], [7.064, 9.068, 22.366], [4.527, 9.547, 17.009], [1.812, 2.067, 22.365], [1.89, 9.733, 17.136], [0.56, 5.57, 20.779], [2.286, 4.884, 16.421], [0.769, 8.95, 18.585], [4.886, 7.278, 19.146], [3.283, 2.07, 20.976], [8.534, 9.068, 20.976], [8.531, 5.57, 20.975], [8.601, 8.66, 13.75], [9.784, 7.34, 19.101], [9.65, 2.222, 17.104], [7.208, 9.267, 12.435], [8.211, 3.821, 22.793], [5.81, 2.061, 20.783], [0.701, 5.587, 18.672], [0.56, 2.06, 20.781], [3.097, 3.374, 17.554], [1.831, 7.574, 15.344], [7.063, 2.067, 22.367], [5.574, 9.119, 18.615], [3.264, 0.598, 16.202], [8.591, 3.92, 17.248], [0.4, 2.099, 18.667], [6.19, 10.089, 15.76], [4.397, 3.82, 21.269], [5.903, 1.916, 18.592], [2.96, 7.319, 22.79], [5.811, 9.067, 20.783], [10.206, 0.244, 19.118], [9.648, 0.32, 21.264], [7.063, 5.569, 22.367], [3.283, 9.069, 20.976], [0.52, 3.821, 22.735], [4.398, 7.321, 21.266], [5.77, 0.32, 22.739], [0.519, 0.319, 22.737], [7.992, 10.192, 15.001], [8.834, 7.356, 17.2], [4.862, 0.635, 14.926], [9.648, 7.32, 21.264], [9.729, 3.865, 19.14], [8.021, 2.283, 9.288], [8.88, 0.488, 16.56], [2.934, 6.757, 16.66], [9.911, 5.544, 17.089], [3.796, 10.16, 11.244], [4.98, 6.088, 16.769], [5.46, 2.437, 11.247], [7.373, 5.818, 17.326], [2.548, 2.56, 15.592], [1.193, 9.059, 15.43], [3.105, 2.967, 10.303], [6.308, 6.759, 15.774], [4.714, 0.359, 19.26], [6.852, 0.462, 17.629], [6.029, 3.724, 13.215]]}, "structure_after_r2SCAN": {"cell_angstrom": [10.5, 10.5, 28.0], "elements": "O O O O Si O O Si O O O Si O O Si O O Si O O O O O O O O O O Si O Si O Si O O Si O Si O O O O Si O Si O O Si O O Si Si Si O O Si O O O O O Si Si O Si Si O Si Si Si O O O O O O O O O O O Hf Hf O Hf Hf O O O O O O O O O O O O O Hf O Hf O Hf O O O Hf O O O O Hf O O O O O Hf O Hf O Hf Hf Hf Hf Hf Hf Hf Hf O O O Hf Hf O O Hf O O O Hf O Hf O Li Li Li O Li O Li O O V Li V O O O", "tags": "1011110101001111001100110100100110001000100101010101011100000001010010011121111122212121112221212222221212111222111122121121111121221222222211121111111111111111", "positions_angstrom": [[0.714, 1.576, 10.009], [8.316, 8.392, 5.386], [3.493, 4.73, 14.084], [10.575, 9.589, 14.141], [0.411, 3.131, 10.441], [8.726, 4.534, 13.361], [6.318, 6.711, 5.207], [2.238, 4.275, 14.955], [1.421, 1.264, 5.461], [5.631, 10.0, 10.457], [6.534, 1.057, 5.886], [5.37, 5.598, 5.899], [6.065, 7.521, 10.798], [4.319, 5.767, 9.823], [6.782, 8.97, 10.909], [10.482, 3.071, 12.038], [9.181, 1.003, 5.527], [1.27, 0.757, 8.758], [9.24, 6.123, 10.056], [7.683, 3.771, 15.594], [0.269, 9.429, 5.662], [5.67, 9.144, 5.694], [0.301, 5.664, 12.168], [3.006, 7.559, 8.518], [2.613, 5.385, 7.502], [0.978, 7.423, 10.325], [7.86, 4.992, 8.063], [8.038, 2.604, 7.244], [4.544, 4.533, 12.848], [3.978, 0.631, 5.662], [2.709, 4.539, 6.118], [9.442, 3.519, 9.681], [4.588, 6.901, 10.991], [3.137, 3.019, 6.415], [5.168, 0.045, 7.959], [8.206, 8.943, 8.286], [1.665, 9.758, 9.463], [0.126, 0.5, 6.045], [1.202, 4.577, 5.526], [2.591, 0.856, 7.831], [1.604, 4.03, 10.043], [9.595, 8.329, 7.707], [6.825, 8.054, 5.968], [4.655, 6.098, 12.376], [2.78, 1.459, 6.33], [6.395, 1.88, 9.61], [8.992, 4.563, 5.724], [10.25, 6.807, 11.157], [10.44, 6.802, 5.733], [4.114, 3.507, 11.77], [10.389, 5.257, 6.206], [2.224, 8.253, 9.747], [3.793, 6.082, 8.343], [3.436, 8.124, 10.936], [9.506, 7.851, 12.116], [7.334, 4.44, 14.176], [3.939, 5.173, 5.23], [8.042, 10.459, 7.72], [7.034, 8.044, 7.597], [0.086, 0.824, 7.657], [4.993, 6.322, 7.299], [9.786, 8.22, 6.092], [7.77, 4.099, 6.714], [8.053, 8.997, 9.874], [9.235, 4.966, 8.933], [5.266, 0.77, 9.436], [6.305, 4.276, 6.055], [5.329, 0.082, 6.336], [10.312, 4.376, 12.975], [7.97, 1.132, 6.609], [10.423, 5.112, 7.841], [3.907, 1.26, 10.124], [4.678, 4.292, 18.964], [1.899, 4.255, 18.853], [5.969, 7.683, 22.666], [1.976, 7.55, 18.336], [4.813, 2.481, 17.049], [5.848, 8.411, 14.953], [2.379, 1.952, 17.921], [7.126, 8.61, 17.262], [8.731, 2.432, 20.904], [2.011, 9.428, 22.292], [4.598, 0.68, 21.193], [6.703, 5.947, 14.52], [9.845, 4.182, 21.193], [5.96, 5.81, 18.547], [6.009, 5.926, 20.71], [8.408, 7.624, 15.167], [2.5, 10.463, 14.624], [7.198, 3.951, 18.477], [8.41, 7.678, 22.718], [3.159, 0.679, 22.717], [3.482, 5.93, 20.905], [0.758, 4.278, 14.309], [0.718, 7.681, 22.664], [10.252, 9.206, 16.793], [5.969, 4.179, 22.668], [0.761, 9.428, 20.707], [3.159, 4.179, 22.72], [2.01, 5.929, 22.292], [8.41, 0.679, 22.716], [7.263, 9.428, 22.294], [4.653, 9.854, 16.95], [2.011, 2.427, 22.292], [1.992, 10.111, 17.031], [0.759, 5.93, 20.706], [2.348, 5.171, 16.365], [0.895, 9.31, 18.484], [5.092, 7.623, 19.087], [3.482, 2.431, 20.904], [8.733, 9.429, 20.903], [8.73, 5.93, 20.902], [8.764, 8.911, 13.624], [9.94, 7.706, 19.008], [9.845, 2.578, 17.036], [7.258, 9.342, 12.393], [8.41, 4.181, 22.72], [6.009, 2.421, 20.71], [0.871, 5.943, 18.574], [0.759, 2.42, 20.708], [3.26, 3.706, 17.506], [1.882, 7.883, 15.27], [7.262, 2.428, 22.294], [5.738, 9.467, 18.516], [3.426, 0.913, 16.121], [8.762, 4.258, 17.222], [0.584, 2.445, 18.601], [6.359, 10.35, 15.664], [4.596, 4.18, 21.196], [6.074, 2.237, 18.494], [3.159, 7.679, 22.718], [6.01, 9.427, 20.71], [10.376, 0.602, 19.061], [9.848, 0.68, 21.191], [7.262, 5.929, 22.294], [3.482, 9.429, 20.903], [0.719, 4.181, 22.662], [4.597, 7.681, 21.193], [5.969, 0.68, 22.666], [0.718, 0.68, 22.664], [8.115, 10.486, 14.844], [8.996, 7.687, 17.072], [5.034, 0.95, 14.889], [9.847, 7.68, 21.191], [9.907, 4.226, 19.071], [8.076, 2.236, 9.253], [9.113, 0.9, 16.248], [3.084, 7.054, 16.506], [10.062, 5.89, 17.002], [3.766, 10.224, 11.205], [5.116, 6.377, 16.731], [5.478, 2.512, 11.159], [7.539, 6.151, 17.302], [2.611, 2.821, 15.594], [1.319, 9.402, 15.312], [3.129, 3.022, 10.36], [6.441, 7.081, 15.746], [4.888, 0.706, 19.185], [6.99, 0.735, 17.555], [6.05, 3.934, 13.344]]}, "run_times": ["melt and quench of 2 cells with the learned potential PET-MAD, 64 runs (160 atoms): 2,052 to 5,844 s each on 4 vCPUs (AMD EPYC, Intel Xeon).", "r²SCAN relaxation, 127 runs (160 atoms): 99 to 671 s each on 16 vCPUs (AMD EPYC, Intel Xeon).", "HSE06 single point, 4 runs (160 atoms): 463 to 882 s each on 16 vCPUs (AMD EPYC, Intel Xeon)."]}